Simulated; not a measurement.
{"formula": "BiCdFeO4", "space_group": "Cmcm", "property": "refractive index and optical absorption", "method": {"name": "r²SCAN+U by independent particles, moved to HSE06's gap, without excitons, local fields, phonons or spin–orbit coupling", "program": "dft", "known_error": "We have no test on magnets, and in our tests on 54 other crystals with direct gaps over 1.2 eV, it missed the refractive index measured below the gap by 3% on average."}, "notes": ["In a magnet one shift for all transitions is crude, and those within an ion's own shell, which colour many such crystals, are missing. If p, d or f levels of Bi form a band edge, spin–orbit coupling mixes them, which can brighten a weak or forbidden transition, though not one that parity forbids, and can shrink the spread between polarisations.", "The onsets share the error of HSE06's gap. In our tests on 44 magnetic insulators of 3d metals, HSE06 missed the measured gap, mostly an edge of absorption, by 0.7 eV on average, and was usually too wide.", "The remaining notes are on the crystal's structure and ground state.", "In our tests on oxides, the gap in r²SCAN with a U missed measured ones by 0.5 eV on average, and was about as often too wide as too narrow.", "With spin–orbit coupling a gap in r²SCAN+U is usually too narrow, so it needn't be nearer the real one than the gap without.", "r²SCAN+U can choose the wrong magnetic order, or give one to a crystal that really has none."], "caution": "Some of these results are doubtful; see the notes after them.", "values": {"refractive_index_at_long_wavelengths": 2.26, "electronic_permittivity": 5.12, "refractive_index_at_589_nm": 2.39, "refractive_index_at_589_nm_by_polarisation": {"along a": 2.33, "along b": 2.44, "along c": 2.41}, "birefringence_at_long_wavelengths": 0.097, "birefringence_at_589_nm": 0.107, "abbe_number": 11, "onset_of_direct_absorption_at_1_per_μm_eV": 3.13, "onset_above_band_gap_eV": 0.27, "onset_of_direct_absorption_at_10_per_μm_eV": 3.35, "direct_absorption_at_589_nm_per_μm": 0, "efficiency_of_an_ideal_solar_cell_0.5_μm_thick_by_direct_absorption_percent": 3.7}, "structure": {"cell": {"a": 6.16, "b": 9.585, "c": 7.005}, "sites": [["Bi", "4a", 0, 0, 0], ["Cd", "4c", 0, 0.3309, 0.25], ["Fe", "4c", 0, 0.6497, 0.25], ["O", "8f", 0, 0.2417, 0.5304], ["O", "8g", 0.2366, 0.5178, 0.25]], "relaxed_in": "r²SCAN+U (U = 2.5 eV on Fe)", "starting_structure": "a calculated one from the Alexandria database"}, "ground_state": {"method": "r²SCAN+U", "program": "dft", "energy_above_hull_meV_per_atom": 107, "magnetic_order": "antiferromagnetic"}, "notes_on_the_results": {"notes": ["Every transition is moved up by 0.79 eV, which makes the least direct gap 2.92 eV, as in HSE06. The band gap in HSE06 is 2.87 eV, and without phonons nothing is absorbed between the two.", "The transition across r²SCAN+U's least direct gap, at Γ, is weak: its Kane energy 2|p|²/m is 0.13 eV, as a mean over polarisations (0.00 along a, 0.00 along b and 0.38 along c). The first transition at that point whose mean Kane energy is 1 eV or more lies 2.79 eV higher.", "Some polarisation reaches 1 per μm at 2.97 eV, and at 3.28 eV all of them do, a spread of 0.32 eV. By axis, it is first reached at 3.28 eV along a, 3.27 eV along b and 2.97 eV along c.", "Up to 10 eV, the mean ε₂, smoothed by 0.1 eV, has a peak of 6.5 at 6.3 eV.", "Sunlight (AM1.5G) offers 2.6 mA/cm² above the band gap of 2.87 eV, of which a film 500 nm thick on a mirror, with no reflection at its front, absorbs 1.6 by direct transitions. With only the radiative loss of a perfect absorber with that gap, a film's efficiency would be 3.7%.", "Spin–orbit coupling, which is left out, narrows the band gap by an estimated 0.26 eV, and may move the onsets by as much. The Abbe number would be lower, with the edge so near to blue light."]}, "run_times": {"this_property": ["HSE06 single point with band energies (14 atoms, 45 k-points, bands at 7 k-points, spin-polarised): 70 s on 16 vCPUs (Intel Xeon).", "r²SCAN+U single point with independent-particle optics (14 atoms, 192 k-points, 96-point k-mesh for the optics, 129 bands, k·p interpolation between the k-points, spin-polarised): 73 s on 16 vCPUs (Intel Xeon).", "r²SCAN+U single point with independent-particle optics (14 atoms, 192 k-points, 1 k-point for the optics, 31 empty bands, spin-polarised): 52 s on 16 vCPUs (Intel Xeon).", "Together these used 52 vCPU-minutes."]}}